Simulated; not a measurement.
{"material": "amorphous Ti₀.₈Sr₀.₂O₁.₈ on 4H-SiC", "family": "amorphous insulators on GaN and silicon carbide", "design": {"channel": "4H-SiC", "host": "Ti", "guest": "Sr", "share": 0.2, "nitrogen": 0}, "what": "one periodic stack of amorphous Ti₀.₈Sr₀.₂O₁.₈ and 4H-SiC(0001), with two interfaces", "formula": "Sr7Ti28C120H24O75Si120", "method": "Quenched from the melt with the learned potential PET-MAD, and partly relaxed in r²SCAN with the channel's inner planes held. The barriers use this stack's line-up, HSE06 edges for the channel, and dielectric-dependent PBE0 edges for the vibrating glass. The channel is two mirrored halves, whose backs are capped with hydrogen and face each other across a gap.", "check_against_measurements": {"summary": "Barriers for holes were compared with 18 photoemission values from three groups, mostly of simple oxides on GaN. A change of insulator within one group's values was 0.63 eV off, against 1.03 eV for predicting no change, but among the metal oxides alone it was hardly better than predicting no change. Barriers for electrons failed the same check (1.6 eV off, no better than no change), and oxynitrides, the interface's own dipole and the other properties are unchecked.", "properties": {"barrier for holes": {"bar": "missed, with an error in a change of 0.63 eV, where 0.5 was allowed and predicting no change gives 1.03", "least_change_taken_as_resolved": "0.65 eV"}}, "failed": {"barrier for electrons": "an error in a change of 1.63 eV, against a bar of 0.50 and 1.60 for predicting no change"}}, "known_limit": "Against 12 measured cases on GaN and SiC, ten of this method's conduction edges were within about 0.8 eV, as often high as low. MgO's was about 3 eV too low, and that of an oxide of Al and Ti 1.5 eV too high. So a change in the barrier for electrons between insulators was no better than predicting none.", "caveats": ["By our own rule, a cell is partly crystallised if its cations' strongest Bragg peak is over half a perfect crystal's. Glassy ones have 0.15 to 0.4 of it, and some lie between.", "The hybrid's gaps of these glasses can miss those of real films by about 2 eV either way. Silica's is 9.9 eV against a measured 8.9 (Afanas'ev and Stesmans, 2000), and MgO's barriers on GaN are 2.3 eV for holes and 0.1 for electrons, against a measured 1.2 and 2.8 (Supardan and colleagues, 2019)."], "quench_ps": 13.8, "partly_crystallised": false, "strongest_bragg_peak_of_the_cations": 0.204, "barriers_ev": {"electrons": -0.171, "holes": 2.018}, "r2scan_gap_at_one_k_point_ev": 1.817, "largest_force_left_ev_angstrom": 0.072, "structure_from_learned_potential": {"lattice_angstrom": [[9.228, 5.328, 0.0], [-9.228, 5.328, 0.0], [0.0, 0.0, 44.239]], "sites_fractional": [["Si", 0.0015, 0.4999, 0.6194], ["Si", 0.1727, 0.8344, 0.6201], ["Si", 0.9993, 0.9991, 0.6194], ["Si", 0.1659, 0.3344, 0.6184], ["Si", 0.3323, 0.6639, 0.6188], ["Si", 0.3361, 0.1685, 0.6179], ["Si", 0.4999, 0.5024, 0.6201], ["Si", 0.6646, 0.8329, 0.6205], ["Si", 0.4974, 0.0002, 0.6198], ["Si", 0.6664, 0.3377, 0.6204], ["Si", 0.8307, 0.6648, 0.6204], ["Si", 0.8277, 0.1632, 0.6202], ["C", 0.1674, 0.6663, 0.605], ["C", 0.3342, 0.0013, 0.6047], ["C", 0.1664, 0.1672, 0.605], ["C", 0.3329, 0.4991, 0.6047], ["C", 0.4984, 0.833, 0.6057], ["C", 0.5006, 0.3367, 0.6051], ["C", 0.6658, 0.6683, 0.6054], ["C", 0.8316, 0.9983, 0.6058], ["C", 0.6641, 0.1679, 0.6059], ["C", 0.8352, 0.5008, 0.6056], ["C", 0.0016, 0.8323, 0.6069], ["C", 0.9968, 0.3303, 0.6057], ["Si", 0.1667, 0.6667, 0.5625], ["Si", 0.3336, 0.0001, 0.5623], ["Si", 0.1665, 0.1668, 0.5624], ["Si", 0.3335, 0.4998, 0.5623], ["Si", 0.4998, 0.8332, 0.5628], ["Si", 0.5004, 0.3343, 0.5626], ["Si", 0.6664, 0.6671, 0.5629], ["Si", 0.8327, 0.9994, 0.5629], ["Si", 0.6661, 0.167, 0.563], ["Si", 0.8336, 0.5001, 0.5629], ["Si", 0.0002, 0.8329, 0.5633], ["Si", 0.9989, 0.3325, 0.5627], ["C", 0.1667, 0.5, 0.5484], ["C", 0.3333, 0.8333, 0.5484], ["C", 0.1667, 1.0, 0.5484], ["C", 0.3333, 0.3333, 0.5484], ["C", 0.5, 0.6667, 0.5484], ["C", 0.5, 0.1667, 0.5484], ["C", 0.6667, 0.5, 0.5484], ["C", 0.8333, 0.8333, 0.5484], ["C", 0.6667, 1.0, 0.5484], ["C", 0.8333, 0.3333, 0.5484], ["C", 0.0, 0.6667, 0.5484], ["C", 0.0, 0.1667, 0.5484], ["Si", 0.1667, 0.5, 0.5056], ["Si", 0.3333, 0.8333, 0.5056], ["Si", 0.1667, 1.0, 0.5056], ["Si", 0.3333, 0.3333, 0.5056], ["Si", 0.5, 0.6667, 0.5056], ["Si", 0.5, 0.1667, 0.5056], ["Si", 0.6667, 0.5, 0.5056], ["Si", 0.8333, 0.8333, 0.5056], ["Si", 0.6667, 1.0, 0.5056], ["Si", 0.8333, 0.3333, 0.5056], ["Si", 0.0, 0.6667, 0.5056], ["Si", 0.0, 0.1667, 0.5056], ["C", 0.1667, 0.6667, 0.4914], ["C", 0.3333, 0.0, 0.4914], ["C", 0.1667, 0.1667, 0.4914], ["C", 0.3333, 0.5, 0.4914], ["C", 0.5, 0.8333, 0.4914], ["C", 0.5, 0.3333, 0.4914], ["C", 0.6667, 0.6667, 0.4914], ["C", 0.8333, 0.0, 0.4914], ["C", 0.6667, 0.1667, 0.4914], ["C", 0.8333, 0.5, 0.4914], ["C", 0.0, 0.8333, 0.4914], ["C", 0.0, 0.3333, 0.4914], ["Si", 0.1667, 0.6667, 0.4487], ["Si", 0.3333, 0.0, 0.4487], ["Si", 0.1667, 0.1667, 0.4487], ["Si", 0.3333, 0.5, 0.4487], ["Si", 0.5, 0.8333, 0.4487], ["Si", 0.5, 0.3333, 0.4487], ["Si", 0.6667, 0.6667, 0.4487], ["Si", 0.8333, 0.0, 0.4487], ["Si", 0.6667, 0.1667, 0.4487], ["Si", 0.8333, 0.5, 0.4487], ["Si", 0.0, 0.8333, 0.4487], ["Si", 0.0, 0.3333, 0.4487], ["C", 1.0, 0.5, 0.4346], ["C", 0.1667, 0.8333, 0.4346], ["C", 0.0, 0.0, 0.4346], ["C", 0.1667, 0.3333, 0.4346], ["C", 0.3333, 0.6667, 0.4346], ["C", 0.3333, 0.1667, 0.4346], ["C", 0.5, 0.5, 0.4346], ["C", 0.6667, 0.8333, 0.4346], ["C", 0.5, 1.0, 0.4346], ["C", 0.6667, 0.3333, 0.4346], ["C", 0.8333, 0.6667, 0.4346], ["C", 0.8333, 0.1667, 0.4346], ["Si", 1.0, 0.5, 0.3918], ["Si", 0.1667, 0.8333, 0.3918], ["Si", 0.0, 0.0, 0.3918], ["Si", 0.1667, 0.3333, 0.3918], ["Si", 0.3333, 0.6667, 0.3918], ["Si", 0.3333, 0.1667, 0.3918], ["Si", 0.5, 0.5, 0.3918], ["Si", 0.6667, 0.8333, 0.3918], ["Si", 0.5, 1.0, 0.3918], ["Si", 0.6667, 0.3333, 0.3918], ["Si", 0.8333, 0.6667, 0.3918], ["Si", 0.8333, 0.1667, 0.3918], ["C", 0.1667, 0.6667, 0.3775], ["C", 0.3333, 0.0, 0.3775], ["C", 0.1667, 0.1667, 0.3775], ["C", 0.3333, 0.5, 0.3775], ["C", 0.5, 0.8333, 0.3775], ["C", 0.5, 0.3333, 0.3775], ["C", 0.6667, 0.6667, 0.3775], ["C", 0.8333, 0.0, 0.3775], ["C", 0.6667, 0.1667, 0.3775], ["C", 0.8333, 0.5, 0.3775], ["C", 0.0, 0.8333, 0.3775], ["C", 0.0, 0.3333, 0.3775], ["H", 0.1667, 0.6667, 0.3534], ["H", 0.3333, 0.0, 0.3534], ["H", 0.1667, 0.1667, 0.3534], ["H", 0.3333, 0.5, 0.3534], ["H", 0.5, 0.8333, 0.3534], ["H", 0.5, 0.3333, 0.3534], ["H", 0.6667, 0.6667, 0.3534], ["H", 0.8333, 0.0, 0.3534], ["H", 0.6667, 0.1667, 0.3534], ["H", 0.8333, 0.5, 0.3534], ["H", 0.0, 0.8333, 0.3534], ["H", 0.0, 0.3333, 0.3534], ["Si", 0.9978, 0.501, 0.0007], ["Si", 0.1676, 0.8374, 0.0016], ["Si", 0.9938, 0.9955, 0.0002], ["Si", 0.1638, 0.3397, 0.9989], ["Si", 0.3314, 0.6683, 0.0006], ["Si", 0.331, 0.1696, 0.9989], ["Si", 0.4976, 0.5056, 0.9986], ["Si", 0.6659, 0.8337, 0.0008], ["Si", 0.4994, 0.0033, 0.999], ["Si", 0.6656, 0.3343, 0.9959], ["Si", 0.8318, 0.6654, 0.0027], ["Si", 0.8346, 0.1666, 0.9983], ["C", 0.1657, 0.6689, 0.0145], ["C", 0.3337, 0.0044, 0.014], ["C", 0.1628, 0.1682, 0.012], ["C", 0.3314, 0.5019, 0.0143], ["C", 0.499, 0.8357, 0.0135], ["C", 0.4987, 0.3364, 0.0119], ["C", 0.665, 0.6672, 0.0148], ["C", 0.8314, 0.9994, 0.0145], ["C", 0.6665, 0.1686, 0.0126], ["C", 0.8304, 0.4977, 0.0141], ["C", 1.0, 0.834, 0.0153], ["C", 0.9984, 0.3354, 0.0141], ["Si", 0.1664, 0.6668, 0.0572], ["Si", 0.3339, 0.0014, 0.0569], ["Si", 0.1661, 0.1673, 0.0562], ["Si", 0.3329, 0.5, 0.0568], ["Si", 0.5001, 0.8341, 0.0567], ["Si", 0.5001, 0.3339, 0.0558], ["Si", 0.6659, 0.6664, 0.0572], ["Si", 0.8329, 1.0, 0.0569], ["Si", 0.6667, 0.1674, 0.0558], ["Si", 0.8322, 0.4984, 0.0568], ["Si", 0.0001, 0.8337, 0.0576], ["Si", 0.9996, 0.3336, 0.0567], ["C", 0.1667, 0.5, 0.071], ["C", 0.3333, 0.8333, 0.071], ["C", 0.1667, 1.0, 0.071], ["C", 0.3333, 0.3333, 0.071], ["C", 0.5, 0.6667, 0.071], ["C", 0.5, 0.1667, 0.071], ["C", 0.6667, 0.5, 0.071], ["C", 0.8333, 0.8333, 0.071], ["C", 0.6667, 1.0, 0.071], ["C", 0.8333, 0.3333, 0.071], ["C", 0.0, 0.6667, 0.071], ["C", 0.0, 0.1667, 0.071], ["Si", 0.1667, 0.5, 0.1138], ["Si", 0.3333, 0.8333, 0.1138], ["Si", 0.1667, 1.0, 0.1138], ["Si", 0.3333, 0.3333, 0.1138], ["Si", 0.5, 0.6667, 0.1138], ["Si", 0.5, 0.1667, 0.1138], ["Si", 0.6667, 0.5, 0.1138], ["Si", 0.8333, 0.8333, 0.1138], ["Si", 0.6667, 1.0, 0.1138], ["Si", 0.8333, 0.3333, 0.1138], ["Si", 0.0, 0.6667, 0.1138], ["Si", 0.0, 0.1667, 0.1138], ["C", 0.1667, 0.6667, 0.1281], ["C", 0.3333, 0.0, 0.1281], ["C", 0.1667, 0.1667, 0.1281], ["C", 0.3333, 0.5, 0.1281], ["C", 0.5, 0.8333, 0.1281], ["C", 0.5, 0.3333, 0.1281], ["C", 0.6667, 0.6667, 0.1281], ["C", 0.8333, 0.0, 0.1281], ["C", 0.6667, 0.1667, 0.1281], ["C", 0.8333, 0.5, 0.1281], ["C", 0.0, 0.8333, 0.1281], ["C", 0.0, 0.3333, 0.1281], ["Si", 0.1667, 0.6667, 0.1708], ["Si", 0.3333, 0.0, 0.1708], ["Si", 0.1667, 0.1667, 0.1708], ["Si", 0.3333, 0.5, 0.1708], ["Si", 0.5, 0.8333, 0.1708], ["Si", 0.5, 0.3333, 0.1708], ["Si", 0.6667, 0.6667, 0.1708], ["Si", 0.8333, 0.0, 0.1708], ["Si", 0.6667, 0.1667, 0.1708], ["Si", 0.8333, 0.5, 0.1708], ["Si", 0.0, 0.8333, 0.1708], ["Si", 0.0, 0.3333, 0.1708], ["C", 1.0, 0.5, 0.1849], ["C", 0.1667, 0.8333, 0.1849], ["C", 0.0, 0.0, 0.1849], ["C", 0.1667, 0.3333, 0.1849], ["C", 0.3333, 0.6667, 0.1849], ["C", 0.3333, 0.1667, 0.1849], ["C", 0.5, 0.5, 0.1849], ["C", 0.6667, 0.8333, 0.1849], ["C", 0.5, 1.0, 0.1849], ["C", 0.6667, 0.3333, 0.1849], ["C", 0.8333, 0.6667, 0.1849], ["C", 0.8333, 0.1667, 0.1849], ["Si", 1.0, 0.5, 0.2277], ["Si", 0.1667, 0.8333, 0.2277], ["Si", 0.0, 0.0, 0.2277], ["Si", 0.1667, 0.3333, 0.2277], ["Si", 0.3333, 0.6667, 0.2277], ["Si", 0.3333, 0.1667, 0.2277], ["Si", 0.5, 0.5, 0.2277], ["Si", 0.6667, 0.8333, 0.2277], ["Si", 0.5, 1.0, 0.2277], ["Si", 0.6667, 0.3333, 0.2277], ["Si", 0.8333, 0.6667, 0.2277], ["Si", 0.8333, 0.1667, 0.2277], ["C", 0.1667, 0.6667, 0.2419], ["C", 0.3333, 0.0, 0.2419], ["C", 0.1667, 0.1667, 0.2419], ["C", 0.3333, 0.5, 0.2419], ["C", 0.5, 0.8333, 0.2419], ["C", 0.5, 0.3333, 0.2419], ["C", 0.6667, 0.6667, 0.2419], ["C", 0.8333, 0.0, 0.2419], ["C", 0.6667, 0.1667, 0.2419], ["C", 0.8333, 0.5, 0.2419], ["C", 0.0, 0.8333, 0.2419], ["C", 0.0, 0.3333, 0.2419], ["H", 0.1667, 0.6667, 0.2661], ["H", 0.3333, 0.0, 0.2661], ["H", 0.1667, 0.1667, 0.2661], ["H", 0.3333, 0.5, 0.2661], ["H", 0.5, 0.8333, 0.2661], ["H", 0.5, 0.3333, 0.2661], ["H", 0.6667, 0.6667, 0.2661], ["H", 0.8333, 0.0, 0.2661], ["H", 0.6667, 0.1667, 0.2661], ["H", 0.8333, 0.5, 0.2661], ["H", 0.0, 0.8333, 0.2661], ["H", 0.0, 0.3333, 0.2661], ["O", 0.493, 0.9942, 0.6572], ["Ti", 0.4608, 0.8537, 0.8689], ["O", 0.8013, 0.1406, 0.6567], ["Ti", 0.8252, 0.8791, 0.765], ["O", 0.3637, 0.7177, 0.8405], ["Ti", 0.5421, 0.2249, 0.7389], ["O", 0.4007, 0.2165, 0.8305], ["O", 0.306, 0.246, 0.8841], ["O", 0.225, 0.5343, 0.7846], ["O", 0.1708, 0.844, 0.9637], ["O", 0.3289, 0.5496, 0.7135], ["O", 0.104, 0.8748, 0.7718], ["Ti", 0.1603, 0.0042, 0.7411], ["O", 0.1236, 0.6452, 0.9158], ["O", 0.0126, 0.0152, 0.6564], ["O", 0.2204, 0.3058, 0.7602], ["Ti", 0.1487, 0.4889, 0.9327], ["Ti", 0.243, 0.6155, 0.7463], ["O", 0.6455, 0.6924, 0.9129], ["O", 0.5485, 0.3441, 0.712], ["O", 0.33, 0.6667, 0.9632], ["O", 0.2045, 0.9292, 0.7099], ["O", 0.9734, 0.9667, 0.9631], ["O", 0.6452, 0.9093, 0.8588], ["O", 0.4763, 0.15, 0.9091], ["O", 0.125, 0.708, 0.8134], ["O", 0.9202, 0.7385, 0.9152], ["O", 0.8443, 0.8126, 0.8541], ["Sr", 0.093, 0.1575, 0.9229], ["O", 0.5325, 0.5142, 0.8614], ["O", 0.5037, 0.5158, 0.6572], ["O", 0.0413, 0.3747, 0.7141], ["O", 0.571, 0.0603, 0.7739], ["O", 0.0263, 0.5712, 0.7567], ["Ti", 0.0571, 0.2254, 0.7386], ["O", 0.8093, 0.6509, 0.6565], ["O", 0.8507, 0.9557, 0.9104], ["O", 0.4952, 0.527, 0.9621], ["Ti", 0.4997, 0.6554, 0.6879], ["O", 0.8437, 0.5263, 0.7045], ["Sr", 0.6517, 0.6275, 0.8119], ["Ti", 0.8205, 0.8145, 0.9405], ["O", 0.6518, 0.8374, 0.658], ["O", 0.7374, 0.041, 0.718], ["O", 0.0739, 0.5364, 0.8627], ["O", 0.0284, 0.4996, 0.6559], ["Ti", 0.1349, 0.3308, 0.7982], ["O", 0.8, 0.2677, 0.8654], ["Ti", 0.6826, 0.5046, 0.6838], ["Ti", 0.6562, 0.0009, 0.6815], ["Ti", 0.7345, 0.833, 0.8812], ["O", 0.4844, 0.0032, 0.9617], ["O", 0.6658, 0.3375, 0.9594], ["Ti", 0.0052, 0.0221, 0.8341], ["O", 0.9982, 0.3712, 0.8183], ["O", 0.3273, 0.5292, 0.9151], ["O", 0.9798, 0.1372, 0.8592], ["Sr", 0.3332, 0.9391, 0.8015], ["O", 0.3576, 0.7954, 0.7555], ["O", 0.8485, 0.162, 0.9627], ["O", 0.1805, 0.1746, 0.7106], ["O", 0.0076, 0.5178, 0.9631], ["Ti", 0.9065, 0.4374, 0.7276], ["O", 0.6343, 0.6379, 0.7055], ["O", 0.0285, 0.3447, 0.9076], ["O", 0.7482, 0.3036, 0.7448], ["O", 0.9649, 0.2334, 0.7712], ["Ti", 0.3668, 0.374, 0.8493], ["O", 0.1702, 0.3349, 0.6564], ["Ti", 0.1694, 0.5211, 0.6827], ["O", 0.3287, 0.6428, 0.6561], ["O", 0.8439, 0.5622, 0.8122], ["Ti", 0.3241, 0.8805, 0.69], ["Sr", 0.7472, 0.2836, 0.8048], ["O", 0.2131, 0.4103, 0.8428], ["Ti", 0.0248, 0.6904, 0.9413], ["O", 0.8428, 0.6717, 0.9657], ["Sr", 0.0042, 0.7149, 0.8652], ["Ti", 0.3555, 0.0333, 0.9376], ["Ti", 0.4721, 0.6796, 0.9352], ["Ti", 0.565, 0.9443, 0.7445], ["O", 0.4147, 0.9895, 0.8573], ["O", 0.1466, 0.1646, 0.809], ["O", 0.6623, 0.3571, 0.6565], ["Ti", 0.1778, 0.5776, 0.8288], ["O", 0.8661, 0.9403, 0.8034], ["O", 0.6372, 0.832, 0.7617], ["O", 0.3305, 0.168, 0.655], ["O", 0.1613, 0.3574, 0.9619], ["O", 0.9805, 0.0144, 0.7418], ["O", 0.4918, 0.0498, 0.715], ["Sr", 0.538, 0.4122, 0.9196], ["Ti", 0.3805, 0.2704, 0.7909], ["O", 0.8249, 0.7104, 0.7673], ["O", 0.1448, 0.9744, 0.849], ["Ti", 0.1763, 0.1706, 0.6715], ["O", 0.3222, 0.1599, 0.9606], ["O", 0.2076, 0.8398, 0.6561], ["Ti", 0.3106, 0.0777, 0.8733], ["O", 0.6644, 0.8191, 0.9633], ["O", 0.1859, 0.6726, 0.7051], ["O", 0.339, 0.1235, 0.7587], ["O", 0.397, 0.4353, 0.8055], ["Sr", 0.7231, 0.1809, 0.9227], ["O", 0.4879, 0.826, 0.701], ["Ti", 0.9815, 0.3249, 0.863], ["O", 0.4771, 0.8246, 0.9095], ["O", 0.5617, 0.3374, 0.7778], ["O", 0.2128, 0.962, 0.9068], ["Ti", 0.9721, 0.6721, 0.7843]]}, "structure_after_r2scan": {"lattice_angstrom": [[9.228, 5.328, 0.0], [-9.228, 5.328, 0.0], [0.0, 0.0, 44.239]], "sites_fractional": [["Si", 0.0028, 0.4985, 0.6193], ["Si", 0.1694, 0.8315, 0.619], ["Si", 0.0003, 0.9985, 0.6198], ["Si", 0.1675, 0.3349, 0.6181], ["Si", 0.3337, 0.6655, 0.6185], ["Si", 0.3384, 0.1669, 0.6173], ["Si", 0.5009, 0.502, 0.62], ["Si", 0.6652, 0.8317, 0.621], ["Si", 0.498, 0.9976, 0.6202], ["Si", 0.6676, 0.3368, 0.6205], ["Si", 0.8317, 0.6641, 0.6204], ["Si", 0.8278, 0.1613, 0.6215], ["C", 0.1674, 0.6649, 0.6047], ["C", 0.3343, 0.9987, 0.6047], ["C", 0.1678, 0.167, 0.6052], ["C", 0.3339, 0.4999, 0.6049], ["C", 0.5002, 0.8327, 0.6056], ["C", 0.5021, 0.3363, 0.6051], ["C", 0.6669, 0.6675, 0.6057], ["C", 0.8326, 0.9979, 0.6065], ["C", 0.6648, 0.1666, 0.6068], ["C", 0.8364, 0.5, 0.6058], ["C", 0.0006, 0.8318, 0.6066], ["C", 0.9968, 0.3284, 0.6061], ["Si", 0.1666, 0.6663, 0.5623], ["Si", 0.3339, 0.9996, 0.5623], ["Si", 0.1666, 0.1668, 0.5624], ["Si", 0.3337, 0.5001, 0.5623], ["Si", 0.5001, 0.8332, 0.5628], ["Si", 0.5008, 0.3344, 0.5626], ["Si", 0.6666, 0.667, 0.563], ["Si", 0.8328, 0.9993, 0.5632], ["Si", 0.6662, 0.1667, 0.5633], ["Si", 0.834, 0.5, 0.563], ["Si", 0.9997, 0.8327, 0.5631], ["Si", 0.9986, 0.3318, 0.5629], ["C", 0.1667, 0.5, 0.5484], ["C", 0.3333, 0.8333, 0.5484], ["C", 0.1667, 1.0, 0.5484], ["C", 0.3333, 0.3333, 0.5484], ["C", 0.5, 0.6667, 0.5484], ["C", 0.5, 0.1667, 0.5484], ["C", 0.6667, 0.5, 0.5484], ["C", 0.8333, 0.8333, 0.5484], ["C", 0.6667, 1.0, 0.5484], ["C", 0.8333, 0.3333, 0.5484], ["C", 0.0, 0.6667, 0.5484], ["C", 0.0, 0.1667, 0.5484], ["Si", 0.1667, 0.5, 0.5056], ["Si", 0.3333, 0.8333, 0.5056], ["Si", 0.1667, 1.0, 0.5056], ["Si", 0.3333, 0.3333, 0.5056], ["Si", 0.5, 0.6667, 0.5056], ["Si", 0.5, 0.1667, 0.5056], ["Si", 0.6667, 0.5, 0.5056], ["Si", 0.8333, 0.8333, 0.5056], ["Si", 0.6667, 1.0, 0.5056], ["Si", 0.8333, 0.3333, 0.5056], ["Si", 0.0, 0.6667, 0.5056], ["Si", 0.0, 0.1667, 0.5056], ["C", 0.1667, 0.6667, 0.4914], ["C", 0.3333, 0.0, 0.4914], ["C", 0.1667, 0.1667, 0.4914], ["C", 0.3333, 0.5, 0.4914], ["C", 0.5, 0.8333, 0.4914], ["C", 0.5, 0.3333, 0.4914], ["C", 0.6667, 0.6667, 0.4914], ["C", 0.8333, 0.0, 0.4914], ["C", 0.6667, 0.1667, 0.4914], ["C", 0.8333, 0.5, 0.4914], ["C", 0.0, 0.8333, 0.4914], ["C", 0.0, 0.3333, 0.4914], ["Si", 0.1667, 0.6667, 0.4487], ["Si", 0.3333, 0.0, 0.4487], ["Si", 0.1667, 0.1667, 0.4487], ["Si", 0.3333, 0.5, 0.4487], ["Si", 0.5, 0.8333, 0.4487], ["Si", 0.5, 0.3333, 0.4487], ["Si", 0.6667, 0.6667, 0.4487], ["Si", 0.8333, 0.0, 0.4487], ["Si", 0.6667, 0.1667, 0.4487], ["Si", 0.8333, 0.5, 0.4487], ["Si", 0.0, 0.8333, 0.4487], ["Si", 0.0, 0.3333, 0.4487], ["C", 1.0, 0.5, 0.4346], ["C", 0.1667, 0.8333, 0.4346], ["C", 0.0, 0.0, 0.4346], ["C", 0.1667, 0.3333, 0.4346], ["C", 0.3333, 0.6667, 0.4346], ["C", 0.3333, 0.1667, 0.4346], ["C", 0.5, 0.5, 0.4346], ["C", 0.6667, 0.8333, 0.4346], ["C", 0.5, 1.0, 0.4346], ["C", 0.6667, 0.3333, 0.4346], ["C", 0.8333, 0.6667, 0.4346], ["C", 0.8333, 0.1667, 0.4346], ["Si", 1.0, 0.5, 0.3918], ["Si", 0.1667, 0.8333, 0.3918], ["Si", 0.0, 0.0, 0.3918], ["Si", 0.1667, 0.3333, 0.3918], ["Si", 0.3333, 0.6667, 0.3918], ["Si", 0.3333, 0.1667, 0.3918], ["Si", 0.5, 0.5, 0.3918], ["Si", 0.6667, 0.8333, 0.3918], ["Si", 0.5, 1.0, 0.3918], ["Si", 0.6667, 0.3333, 0.3918], ["Si", 0.8333, 0.6667, 0.3918], ["Si", 0.8333, 0.1667, 0.3918], ["C", 0.1667, 0.6667, 0.3775], ["C", 0.3333, 0.0, 0.3775], ["C", 0.1667, 0.1667, 0.3775], ["C", 0.3333, 0.5, 0.3775], ["C", 0.5, 0.8333, 0.3775], ["C", 0.5, 0.3333, 0.3775], ["C", 0.6667, 0.6667, 0.3775], ["C", 0.8333, 0.0, 0.3775], ["C", 0.6667, 0.1667, 0.3775], ["C", 0.8333, 0.5, 0.3775], ["C", 0.0, 0.8333, 0.3775], ["C", 0.0, 0.3333, 0.3775], ["H", 0.1667, 0.6667, 0.3534], ["H", 0.3333, 0.0, 0.3534], ["H", 0.1667, 0.1667, 0.3534], ["H", 0.3333, 0.5, 0.3534], ["H", 0.5, 0.8333, 0.3534], ["H", 0.5, 0.3333, 0.3534], ["H", 0.6667, 0.6667, 0.3534], ["H", 0.8333, 0.0, 0.3534], ["H", 0.6667, 0.1667, 0.3534], ["H", 0.8333, 0.5, 0.3534], ["H", 0.0, 0.8333, 0.3534], ["H", 0.0, 0.3333, 0.3534], ["Si", 0.9987, 0.4991, 0.0009], ["Si", 0.1676, 0.8362, 0.0014], ["Si", 0.9938, 0.9946, 0.9996], ["Si", 0.1644, 0.3374, 0.9989], ["Si", 0.3325, 0.6669, 0.0005], ["Si", 0.3319, 0.1685, 0.999], ["Si", 0.4978, 0.5044, 0.9994], ["Si", 0.667, 0.8331, 0.0006], ["Si", 0.4996, 0.0015, 0.9992], ["Si", 0.6676, 0.3323, 0.9969], ["Si", 0.8322, 0.6641, 0.0023], ["Si", 0.8352, 0.1651, 0.9986], ["C", 0.1666, 0.6682, 0.0142], ["C", 0.3338, 0.0031, 0.0139], ["C", 0.1634, 0.1666, 0.0118], ["C", 0.3311, 0.5003, 0.0145], ["C", 0.4997, 0.8345, 0.0134], ["C", 0.4996, 0.3352, 0.0121], ["C", 0.666, 0.6665, 0.0148], ["C", 0.8322, 0.9984, 0.0145], ["C", 0.6668, 0.1664, 0.0129], ["C", 0.8317, 0.4972, 0.0143], ["C", 0.0002, 0.8332, 0.0149], ["C", 0.9991, 0.3338, 0.0142], ["Si", 0.1666, 0.6667, 0.057], ["Si", 0.3337, 0.0009, 0.0568], ["Si", 0.1659, 0.1668, 0.0561], ["Si", 0.3326, 0.4998, 0.0568], ["Si", 0.5003, 0.8339, 0.0566], ["Si", 0.5001, 0.3336, 0.0559], ["Si", 0.6663, 0.6665, 0.0571], ["Si", 0.833, 0.9996, 0.0568], ["Si", 0.6668, 0.1667, 0.056], ["Si", 0.8325, 0.4985, 0.0568], ["Si", 0.0, 0.8335, 0.0573], ["Si", 0.9997, 0.3333, 0.0567], ["C", 0.1667, 0.5, 0.071], ["C", 0.3333, 0.8333, 0.071], ["C", 0.1667, 1.0, 0.071], ["C", 0.3333, 0.3333, 0.071], ["C", 0.5, 0.6667, 0.071], ["C", 0.5, 0.1667, 0.071], ["C", 0.6667, 0.5, 0.071], ["C", 0.8333, 0.8333, 0.071], ["C", 0.6667, 1.0, 0.071], ["C", 0.8333, 0.3333, 0.071], ["C", 0.0, 0.6667, 0.071], ["C", 0.0, 0.1667, 0.071], ["Si", 0.1667, 0.5, 0.1138], ["Si", 0.3333, 0.8333, 0.1138], ["Si", 0.1667, 1.0, 0.1138], ["Si", 0.3333, 0.3333, 0.1138], ["Si", 0.5, 0.6667, 0.1138], ["Si", 0.5, 0.1667, 0.1138], ["Si", 0.6667, 0.5, 0.1138], ["Si", 0.8333, 0.8333, 0.1138], ["Si", 0.6667, 1.0, 0.1138], ["Si", 0.8333, 0.3333, 0.1138], ["Si", 0.0, 0.6667, 0.1138], ["Si", 0.0, 0.1667, 0.1138], ["C", 0.1667, 0.6667, 0.1281], ["C", 0.3333, 0.0, 0.1281], ["C", 0.1667, 0.1667, 0.1281], ["C", 0.3333, 0.5, 0.1281], ["C", 0.5, 0.8333, 0.1281], ["C", 0.5, 0.3333, 0.1281], ["C", 0.6667, 0.6667, 0.1281], ["C", 0.8333, 0.0, 0.1281], ["C", 0.6667, 0.1667, 0.1281], ["C", 0.8333, 0.5, 0.1281], ["C", 0.0, 0.8333, 0.1281], ["C", 0.0, 0.3333, 0.1281], ["Si", 0.1667, 0.6667, 0.1708], ["Si", 0.3333, 0.0, 0.1708], ["Si", 0.1667, 0.1667, 0.1708], ["Si", 0.3333, 0.5, 0.1708], ["Si", 0.5, 0.8333, 0.1708], ["Si", 0.5, 0.3333, 0.1708], ["Si", 0.6667, 0.6667, 0.1708], ["Si", 0.8333, 0.0, 0.1708], ["Si", 0.6667, 0.1667, 0.1708], ["Si", 0.8333, 0.5, 0.1708], ["Si", 0.0, 0.8333, 0.1708], ["Si", 0.0, 0.3333, 0.1708], ["C", 1.0, 0.5, 0.1849], ["C", 0.1667, 0.8333, 0.1849], ["C", 0.0, 0.0, 0.1849], ["C", 0.1667, 0.3333, 0.1849], ["C", 0.3333, 0.6667, 0.1849], ["C", 0.3333, 0.1667, 0.1849], ["C", 0.5, 0.5, 0.1849], ["C", 0.6667, 0.8333, 0.1849], ["C", 0.5, 1.0, 0.1849], ["C", 0.6667, 0.3333, 0.1849], ["C", 0.8333, 0.6667, 0.1849], ["C", 0.8333, 0.1667, 0.1849], ["Si", 1.0, 0.5, 0.2277], ["Si", 0.1667, 0.8333, 0.2277], ["Si", 0.0, 0.0, 0.2277], ["Si", 0.1667, 0.3333, 0.2277], ["Si", 0.3333, 0.6667, 0.2277], ["Si", 0.3333, 0.1667, 0.2277], ["Si", 0.5, 0.5, 0.2277], ["Si", 0.6667, 0.8333, 0.2277], ["Si", 0.5, 1.0, 0.2277], ["Si", 0.6667, 0.3333, 0.2277], ["Si", 0.8333, 0.6667, 0.2277], ["Si", 0.8333, 0.1667, 0.2277], ["C", 0.1667, 0.6667, 0.2419], ["C", 0.3333, 0.0, 0.2419], ["C", 0.1667, 0.1667, 0.2419], ["C", 0.3333, 0.5, 0.2419], ["C", 0.5, 0.8333, 0.2419], ["C", 0.5, 0.3333, 0.2419], ["C", 0.6667, 0.6667, 0.2419], ["C", 0.8333, 0.0, 0.2419], ["C", 0.6667, 0.1667, 0.2419], ["C", 0.8333, 0.5, 0.2419], ["C", 0.0, 0.8333, 0.2419], ["C", 0.0, 0.3333, 0.2419], ["H", 0.1667, 0.6667, 0.2661], ["H", 0.3333, 0.0, 0.2661], ["H", 0.1667, 0.1667, 0.2661], ["H", 0.3333, 0.5, 0.2661], ["H", 0.5, 0.8333, 0.2661], ["H", 0.5, 0.3333, 0.2661], ["H", 0.6667, 0.6667, 0.2661], ["H", 0.8333, 0.0, 0.2661], ["H", 0.6667, 0.1667, 0.2661], ["H", 0.8333, 0.5, 0.2661], ["H", 0.0, 0.8333, 0.2661], ["H", 0.0, 0.3333, 0.2661], ["O", 0.4887, 0.9818, 0.6576], ["Ti", 0.4842, 0.8605, 0.8686], ["O", 0.8053, 0.1402, 0.6585], ["Ti", 0.8536, 0.9038, 0.7619], ["O", 0.3487, 0.7253, 0.8447], ["Ti", 0.5765, 0.2301, 0.7404], ["O", 0.4358, 0.2389, 0.8321], ["O", 0.3478, 0.2743, 0.8834], ["O", 0.2407, 0.5376, 0.7848], ["O", 0.1709, 0.8432, 0.9632], ["O", 0.3415, 0.5501, 0.7133], ["O", 0.1406, 0.8783, 0.7684], ["Ti", 0.2028, 0.0115, 0.7394], ["O", 0.1294, 0.6432, 0.9162], ["O", 0.0193, 0.0158, 0.6569], ["O", 0.2631, 0.3204, 0.7605], ["Ti", 0.1552, 0.487, 0.933], ["Ti", 0.2632, 0.6185, 0.7453], ["O", 0.6464, 0.6744, 0.9154], ["O", 0.5724, 0.3449, 0.7138], ["O", 0.3339, 0.6652, 0.963], ["O", 0.276, 0.9481, 0.7099], ["O", 0.9733, 0.9668, 0.9624], ["O", 0.6507, 0.8718, 0.8547], ["O", 0.4865, 0.1528, 0.9099], ["O", 0.1311, 0.7076, 0.8126], ["O", 0.9284, 0.7337, 0.9148], ["O", 0.874, 0.8117, 0.8524], ["Sr", 0.0954, 0.1488, 0.9208], ["O", 0.5724, 0.5692, 0.8599], ["O", 0.5039, 0.5157, 0.6572], ["O", 0.0557, 0.3684, 0.7132], ["O", 0.589, 0.0624, 0.7749], ["O", 0.051, 0.5765, 0.7557], ["Ti", 0.1036, 0.2378, 0.7379], ["O", 0.8151, 0.6509, 0.6567], ["O", 0.8454, 0.9305, 0.9065], ["O", 0.4933, 0.5248, 0.963], ["Ti", 0.5159, 0.6589, 0.6869], ["O", 0.8585, 0.5259, 0.7046], ["Sr", 0.6771, 0.6542, 0.806], ["Ti", 0.8211, 0.8129, 0.939], ["O", 0.6518, 0.8321, 0.6585], ["O", 0.7644, 0.9944, 0.72], ["O", 0.0601, 0.5245, 0.861], ["O", 0.032, 0.4959, 0.6561], ["Ti", 0.1615, 0.3371, 0.7976], ["O", 0.8057, 0.2458, 0.8653], ["Ti", 0.698, 0.504, 0.6842], ["Ti", 0.6725, 0.0065, 0.6865], ["Ti", 0.7294, 0.7843, 0.8768], ["O", 0.4837, 0.0003, 0.9617], ["O", 0.6707, 0.3317, 0.9605], ["Ti", 0.0347, 0.0285, 0.8338], ["O", 0.0159, 0.3603, 0.8189], ["O", 0.3318, 0.5319, 0.9147], ["O", 0.0117, 0.142, 0.8602], ["Sr", 0.3504, 0.9377, 0.8026], ["O", 0.38, 0.7968, 0.7565], ["O", 0.8493, 0.1596, 0.963], ["O", 0.2164, 0.1832, 0.7089], ["O", 0.01, 0.5131, 0.9633], ["Ti", 0.9297, 0.4416, 0.7274], ["O", 0.6434, 0.6351, 0.7058], ["O", 0.0362, 0.3415, 0.9073], ["O", 0.7829, 0.3181, 0.749], ["O", 0.0022, 0.239, 0.77], ["Ti", 0.4044, 0.409, 0.8496], ["O", 0.1778, 0.3393, 0.6564], ["Ti", 0.1725, 0.5103, 0.6814], ["O", 0.3313, 0.6557, 0.6564], ["O", 0.8513, 0.5621, 0.8059], ["Ti", 0.3237, 0.8496, 0.6841], ["Sr", 0.7614, 0.2907, 0.807], ["O", 0.2442, 0.4288, 0.8435], ["Ti", 0.0244, 0.6831, 0.9419], ["O", 0.8423, 0.6671, 0.9652], ["Sr", 0.0575, 0.7463, 0.8691], ["Ti", 0.3562, 0.0319, 0.9376], ["Ti", 0.4797, 0.6767, 0.9356], ["Ti", 0.5834, 0.9393, 0.7468], ["O", 0.4553, 0.0112, 0.858], ["O", 0.1798, 0.1783, 0.8096], ["O", 0.6675, 0.3571, 0.6568], ["Ti", 0.1764, 0.5728, 0.8287], ["O", 0.905, 0.9549, 0.8011], ["O", 0.6562, 0.8361, 0.7674], ["O", 0.3382, 0.1674, 0.6543], ["O", 0.1636, 0.3535, 0.9617], ["O", 0.0297, 0.0316, 0.7422], ["O", 0.5894, 0.0869, 0.7156], ["Sr", 0.551, 0.4075, 0.9246], ["Ti", 0.41, 0.2833, 0.7918], ["O", 0.8591, 0.7393, 0.7632], ["O", 0.1818, 0.9912, 0.8473], ["Ti", 0.1869, 0.1728, 0.6701], ["O", 0.326, 0.1596, 0.9606], ["O", 0.1921, 0.8286, 0.6555], ["Ti", 0.3507, 0.1043, 0.8723], ["O", 0.6664, 0.8203, 0.963], ["O", 0.188, 0.6608, 0.7053], ["O", 0.3714, 0.131, 0.7599], ["O", 0.4277, 0.4514, 0.8062], ["Sr", 0.7193, 0.1617, 0.9232], ["O", 0.496, 0.8275, 0.7023], ["Ti", 0.9894, 0.3165, 0.8637], ["O", 0.4962, 0.8303, 0.9087], ["O", 0.5884, 0.3462, 0.7786], ["O", 0.227, 0.9758, 0.9045], ["Ti", 0.9906, 0.6784, 0.7816]]}, "definitions": "The barrier for holes is the channel's valence edge less the insulator's, and that for electrons is the insulator's conduction edge less the channel's. By our own rule, the glass's valence edge passes over one filled level for every 20 anions, which in oxides usually puts it 0.2 to 0.7 eV under the highest, and with nitrogen can put it further. Its conduction edge passes over up to as many empty levels that are spread over fewer than ten atoms.", "run_times": ["r²SCAN and HSE06 on the channel's crystal (8 atoms): 8 s on 16 vCPUs (Intel Xeon).", "melt, quench and vibrations of the glass with PET-MAD, 6 runs (98 atoms): 1,017 to 2,001 s each on 4 vCPUs (AMD EPYC, Intel Xeon).", "r²SCAN relaxation of the glass in the DFT code, 6 runs (98 atoms): 176 to 836 s each on 16 vCPUs (Intel Xeon).", "levels of the glass in the DFT code, once with HSE06 and twice with dielectric-dependent PBE0, 6 runs (98 atoms): 339 to 502 s each on 16 vCPUs (Intel Xeon).", "melt and quench of the insulator on the channel with PET-MAD, 10 runs (278 atoms): 1,322 to 4,256 s each on 16 vCPUs (AMD EPYC).", "r²SCAN relaxation of the stack in the DFT code, 10 runs (374 atoms): 235 to 494 s each on 16 vCPUs (Intel Xeon)."]}